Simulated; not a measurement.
{"formula": "Fr2TlCrF6", "space_group": "Fm-3m", "property": "orbital make-up of the electronic states", "method": {"name": "r²SCAN+U (U = 1 eV on Cr), with Löwdin's projections of the states", "program": "our DFT code", "known_error": "In our tests on eleven compounds of Cr to Ni, VASP's U, which acts on other orbitals than our DFT code's, gave the d states 1 to 9 points more of the valence edge, in one made the lowest empty state another band's, and moved the d states' centre up by up to 0.4 eV and the anion's p down by up to 0.6 in the five where those were compared, while another choice of orbitals often changes a share by 10 to 60% of itself."}, "notes": ["Our DFT code projects the states on free atoms' orbitals, made orthogonal by Löwdin's method, and our own script averages over energy, so counts and shares are approximate.", "A shell's centre is the mean energy of the middle 80% of its filled states, over all its element's atoms, and its marks are the means around their 10% and 90% points. Its count includes its share of the bonds, so a formally empty shell has one too.", "What a shell has below the lowest energy that is counted, as in the 2s bands of N, O and F, is left out, so its count can be short.", "Energies are from the valence-band top, and states are counted down to −12 eV, or −17 for Tl 6s. A shell may have gaps between its marks, so its centre is a mean and needn't be a level. Weight in a distant band can pull a mark far out, and the centre too.", "The U lowers the filled states of the shell that it acts on and raises the empty ones, so these figures depend on its size.", "The shares of the highest filled and the lowest empty state are means over any states that are degenerate with them. Those within 0.3 eV can differ, since a flatter band nearby can outweigh that state.", "The rest of the states lies in shells that aren't named, such as most elements' outer s, or in no orbital, as between the atoms. Most metals' empty p shells aren't projected on, so their neighbours' counts and shares take in part of that weight.", "These states are calculated without spin–orbit coupling, which would split Tl 6p.", "The remaining notes are on the crystal's structure and ground state.", "Nearly all the compounds of Fr from which the hull is built are copies of like elements' compounds, so a missing competing phase is likelier than usual.", "In our tests on five chlorides and bromides, the gap in r²SCAN with a U was up to 1.5 eV too narrow. We have tested no fluoride, whose gap may be several eV too narrow.", "With spin–orbit coupling a gap in r²SCAN+U is usually too narrow, so it needn't be nearer the real one than the gap without.", "r²SCAN+U can choose the wrong magnetic order, or give one to a crystal that really has none."], "caution": "The crystal's structure or ground state is in some doubt; see the notes after the results.", "values": {"filled_shells": {"Tl 6s": {"electrons_per_atom": 1.9, "centre_eV": -2.79, "lower_mark_eV": -6.1, "upper_mark_eV": -1.2}, "Tl 6p": {"electrons_per_atom": 0.5, "centre_eV": -4.76, "lower_mark_eV": -6.0, "upper_mark_eV": -3.0}, "Cr 3d": {"electrons_per_atom": 3.9, "centre_eV": -1.84, "lower_mark_eV": -4.8, "upper_mark_eV": 0.0}, "F 2p": {"electrons_per_atom": 5.7, "centre_eV": -3.29, "lower_mark_eV": -4.9, "upper_mark_eV": -2.2}}, "shares_within_0.3_eV_of_the_valence_band_top_percent": {"Cr 3d": 69, "F 2p": 27, "the rest": 4}, "shares_within_0.3_eV_of_the_conduction_band_bottom_percent": {"Cr 3d": 63, "Tl 6p": 15, "F 2p": 12, "the rest": 9}, "shares_of_the_highest_filled_state_percent": {"Cr 3d": 66, "F 2p": 30, "the rest": 4}, "shares_of_the_lowest_empty_state_percent": {"Cr 3d": 63, "Tl 6p": 18, "F 2p": 10, "the rest": 9}, "other_spins_edge_below_the_valence_band_top_eV": 1.02, "other_spins_edge_above_the_conduction_band_bottom_eV": 0.72, "top_and_bottom_have_opposite_spins": false}, "structure": {"cell": {"a": 9.256}, "sites": [["Fr", "8c", 0.25, 0.25, 0.25], ["Tl", "4a", 0, 0, 0], ["Cr", "4b", 0.5, 0.5, 0.5], ["F", "24e", 0.292, 0, 0]], "relaxed_in": "r²SCAN+U (U = 1 eV on Cr)", "starting_structure": "a guess, made by putting other elements into another crystal's structure, with its cell estimated from like compounds, by learned potentials and a fit to DFT's volumes"}, "ground_state": {"method": "r²SCAN+U", "program": "our DFT code", "energy_above_hull_meV_per_atom": 0, "magnetic_order": "ferromagnetic", "kind_of_order_is_decided_in_this_method": false}, "notes_on_the_results": {"notes": ["The remaining notes are on the crystal's structure and ground state.", "The magnetic order is undecided, since the lowest states are too close to rank with confidence.", "The gap depends on the order: in r²SCAN+U and on the same k-points, another state, with opposed spins and no net moment, has a gap that is 0.15 eV wider."]}, "run_times": {"this_property": ["Our DFT code, r²SCAN+U single point with density of states (10 atoms, 5×5×5 k-mesh, 11×11×11 k-mesh for the density of states, spin-polarised): 24 s on 16 vCPUs (Intel Xeon)."]}}